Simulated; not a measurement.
{"formula": "SnH5C2PO3", "space_group": "Cc", "property": "refractive index and optical absorption", "method": {"name": "r²SCAN+rVV10 by independent particles, moved to HSE06's gap, without excitons, local fields, phonons or spin–orbit coupling", "program": "dft", "known_error": "In our tests on 54 crystals with direct gaps over 1.2 eV, it missed the refractive index measured below the gap by 3% on average, while Abbe numbers were about a quarter too high, and absorption near the edge was often only half the measured."}, "notes": ["Local fields would lower the index and the absorption most for light polarised perpendicular to its layers. In our tests on four layered semiconductors, that index less the one within the layers was 0.2 to 0.6 too high, so a large birefringence may be half the real one, and a small one many times too small or of the wrong sign.", "Coordinates of k are in the reciprocal axes of the conventional cell.", "The remaining notes are on the crystal's structure and ground state.", "The gap in r²SCAN+rVV10 is typically 20 to 30% too narrow, by our tests."], "structure": {"cell": {"a": 4.597, "b": 18.291, "c": 6.396, "beta": 99.19}, "sites": [["Sn", "4a", 0, 0.0707, 0], ["H", "4a", 0.0702, 0.2632, 0.188], ["H", "4a", 0.1562, 0.3739, 0.8399], ["H", "4a", 0.2418, 0.2433, 0.9662], ["H", "4a", 0.3222, 0.1696, 0.366], ["H", "4a", 0.411, 0.3044, 0.1615], ["C", "4a", 0.0313, 0.3497, 0.9548], ["C", "4a", 0.1988, 0.2866, 0.0749], ["P", "4a", 0.4401, 0.0774, 0.621], ["O", "4a", 0.2245, 0.4647, 0.2136], ["O", "4a", 0.231, 0.0273, 0.4747], ["O", "4a", 0.3017, 0.1122, 0.7995]], "relaxed_in": "r²SCAN+rVV10", "starting_structure": "a measured one from the Crystallography Open Database"}, "values": {"refractive_index_at_long_wavelengths": 1.74, "electronic_permittivity": 3.02, "refractive_index_at_589_nm": 1.77, "refractive_index_at_589_nm_by_polarisation": {"at 34° from c": 1.76, "along b": 1.76, "at 43° from a": 1.78}, "birefringence_at_long_wavelengths": 0.019, "birefringence_at_589_nm": 0.022, "abbe_number": 34, "onset_of_direct_absorption_at_1_per_μm_eV": 5.62, "onset_above_band_gap_eV": 0.54, "onset_of_direct_absorption_at_10_per_μm_eV": 5.67, "direct_absorption_at_589_nm_per_μm": 0, "efficiency_of_an_ideal_solar_cell_0.5_μm_thick_by_direct_absorption_percent": 0.0}, "ground_state": {"method": "r²SCAN+rVV10", "program": "dft", "energy_above_hull_meV_per_atom": 17, "magnetic_order": "none"}, "notes_on_the_results": {"notes": ["Every transition is moved up by 0.76 eV, which makes the least direct gap 5.14 eV, as in HSE06. The band gap in HSE06 is 5.08 eV, and without phonons nothing is absorbed between the two.", "The transition across r²SCAN+rVV10's least direct gap, at the zone-boundary point k = (0.5, 0.5, 0), is forbidden or nearly so: its Kane energy 2|p|²/m is under 0.01 eV. The first transition at that point whose mean Kane energy is 1 eV or more lies 0.52 eV higher.", "Direct absorption that is under 1 per μm, but can still matter in a thick piece, begins at the least direct gap of 5.14 eV.", "The polarisations' onsets lie close together: their spread, from where one reaches 1 per μm to where all do, is 0.04 eV.", "Up to 12 eV, the mean ε₂, smoothed, has peaks of 3.6 at 6.1 eV, 3.2 at 7.0 eV and 2.0 at 8.4 eV.", "The onsets share the error of HSE06's gap. In our tests on crystals other than halides to which it gave 4 to 6 eV, HSE06 missed 14 measured band gaps by 0.4 eV on average, nearly always too narrow, and 28 edges of absorption by as much, either way."]}, "run_times": {"this_property": ["HSE06 single point with band energies (24 atoms, 36 k-points, bands at 5 k-points): 27 s on 16 vCPUs (AMD EPYC).", "r²SCAN+rVV10 single point with independent-particle optics, 2 runs (24 atoms, 60 k-points): 18 s (1 k-point for the optics, 39 empty bands) and 1.9 min (63 empty bands) on 16 vCPUs (AMD EPYC).", "Together these used 42 vCPU-minutes."]}}